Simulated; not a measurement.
{"formula": "HfZr5Ga3", "space_group": "P6_3/mcm", "property": "optical response and colour of a metal", "method": {"name": "r²SCAN", "program": "dft", "known_error": "In our tests on 21 metals, its reflectance near 633 nm missed the measured one by 4 percentage points in the median, but by 19 to 28 in copper, TiN and AuAl₂, and in an earlier test by 38 in VN."}, "notes": ["The spectrum is that of independent particles, without local fields or spin–orbit coupling. The free electrons' damping isn't calculated, but taken as 0.1 eV. The transitions between bands are smeared by 0.1 eV, and their lifetimes, which would smooth peaks and dips, are left out.", "A reflectance is a flat surface's at normal incidence, and the colour is that of its mirror reflection in daylight. They and ε are means over polarisations. The film is free-standing and has that mean ε, and the sunlight is AM1.5G. The sphere is far smaller than the wavelength, and a value for a range is a mean over photon energy. The dip is the lowest clear local minimum from 390 to 750 nm, and its place is only rough.", "The lowest plasmon is taken as the first energy at which ε₁ rises through zero with an ε₂ under 2, or under 5 if that zero is sharp. The strongest peak of energy loss can lie far higher. Over 8 eV ε₁ often grazes zero, so the plasmon can be many eV wide, and another zero could have counted. Its energy hasn't been tested against measurement."], "values": {"unscreened_plasma_energy_of_free_electrons_eV": 3.89, "least_unscreened_plasma_energy_over_polarisations_eV": 3.08, "polarisation_of_plasmon_and_onset": "along c", "lowest_plasmon_eV": 16.51, "interband_onset_eV": null, "reflectance_percent": {"450 nm": 51, "550 nm": 50, "633 nm": 49, "650 nm": 50}, "permittivity_at_633_nm": {"ε1": 6.2, "ε2": 20}, "dip_in_reflectance": {"wavelength_nm": 610, "reflectance_percent": 49}, "interband_ε2": {"0.5 eV": 26, "0.75 eV": 21, "1 eV": 24, "1.25 eV": 25, "1.5 eV": 20, "2 eV": 20, "3 eV": 19, "5 eV": 9.9}, "colour_CIELAB": {"L*": 76, "a*": -1, "b*": -1, "C*": 1}, "sunlight_absorbed_by_an_opaque_piece_percent": 46, "daylight_through_a_10_nm_film_percent": 22, "width_of_hyperbolic_range_eV": 0.0, "absorption_of_a_small_sphere_in_water_um2_per_um3": {"400 to 700 nm": 12, "700 to 1350 nm": 5.6}, "mean_interband_ε2_from_800_to_2500_nm": 23}, "structure": {"cell": {"a": 8.4, "c": 5.846}, "sites": [["Hf", "2b", 0, 0, 0], ["Zr", "4d", "1/3", "2/3", 0], ["Zr", "6g", 0.333, 0, 0.25], ["Ga", "6g", 0.6673, 0, 0.25]], "relaxed_in": "r²SCAN", "starting_structure": "a calculated one from the Alexandria database"}, "ground_state": {"method": "r²SCAN", "program": "dft", "energy_above_hull_meV_per_atom": 54, "magnetic_order": "none"}, "notes_on_the_results": {"notes": ["The free electrons' plasma energy is 3.89 eV (3.1 across c and 5.2 along c). The plasmon is given for light polarised along c, where the crystal conducts best. That polarisation's ε₁ first rises through zero at 1.09 eV, but with an ε₂ of 18 that is too damped to count as a plasmon. The lowest zero that is sharp, or has little loss, is the plasmon at 16.51 eV.", "Up to 8 eV, the mean ε₂ of the transitions between bands has a local peak of 8.3 at 6.9 eV. For light polarised along c, the ε₂ of the transitions between bands is already over 1 at 0.3 eV, the lowest energy that is looked at, so no onset is given. A clear window, in which it stays under 1 just above the plasmon, is looked for only where the plasmon lies under 5 eV.", "At 633 nm, by axis, ε is 6.6 + 24i across c and 5.4 + 13i along c. Depending on the polarisation, it reflects 53% across c and 42% along c, a contrast of 11 points.", "The absorption of a small sphere of it in water has no strong, clear peak between 0.5 and 5 eV, but rises to 54 μm² per μm³ by 5 eV. The sphere's plasmon needs ε₁ near −3.5 and a small ε₂.", "From 3.42 eV to 3.86 eV, ε₁ is negative for one polarisation and positive for another, and that is the widest of several such stretches. But to count as hyperbolic it has to be larger in size than ε₂ in both, and no such range is 0.05 eV wide. Within that stretch it comes nearest at 3.79 eV, where ε is −1.5 + 13i across c and 1.8 + 15i along c."]}, "run_times": {"this_property": ["r²SCAN single point with independent-particle optics (18 atoms, 200 k-points, 291 bands, k·p interpolation between the k-points): 3.1 min on 4 vCPUs (AMD EPYC)."]}}